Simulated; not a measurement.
{"molecule": "InMe3(PMe3)", "what": "The cross section and rate for the ionisation of trimethyl(trimethylphosphine)indium by electrons, with its polarisability, in the gas", "formula": "C6H18InP", "ligands": {"Me": "methyl", "PMe3": "trimethylphosphine"}, "about": "Each species is calculated as one molecule in vacuum, in its lowest form found. Molecules are chosen to fill series, and some have never been made.", "series": ["The ions of MMe3(PMe3), in the gas", "The ions of In(PMe3)X3, in the gas", "The ions of InMe3L (L neutral), in the gas"], "method": {"structure": "The lowest form found of the neutral, a singlet, from starts that the learned potential OrbMol-v2 proposed. It was relaxed in ωB97X-D3(BJ), in PySCF.", "cross_section": "The binary-encounter-Bethe (BEB) model of Kim and Rudd (Phys. Rev. A 50, 3954), a formula with no fitted constant, on the binding and kinetic energies of Hartree–Fock orbitals from PySCF 2.15.1. Those are in def2-TZVP. The level with the largest share (99%) of the orbital that ωB97X-D3(BJ)'s ion lacks is moved to ωB97M-V's vertical ionisation energy, as is any that lies above that, and the others keep Hartree–Fock's energies, which are often too deep. The rates depend strongly on those levels, so they're rougher than the peak. It's the total over all the ions that a collision gives, but leaves out excitation followed by autoionisation. Orbitals of like energies are listed together. Atoms beyond Ne have that basis uncontracted, and SBKJC core potentials, after Huo and Kim (Chem. Phys. Lett. 319, 576). Ionisation from those cores is left out.", "on_G₀W₀'s_levels": "The same sum, on ωB97X-D3(BJ)'s orbitals in that basis, with their binding energies from PySCF's G₀W₀ (density-fitted, by analytic continuation), and with no level moved. Each estimates a band of the photoelectron spectrum, without spin–orbit coupling, though beyond about 20 eV a real band often breaks up into satellites. Levels that DFT puts deeper than 40 eV only keep DFT's energies, and are marked so. A level's make-up is Löwdin's, in the free atoms' orbitals.", "dipole_and_polarisability": "ωB97M-V without its VV10 term, in PySCF, with all electrons in x2c-TZVPPall and diffuse functions. The polarisability is the electronic part alone, from the dipole in small static fields."}, "checks_against_measurements": ["On 13 measured peak cross sections of main-group molecules (etchants, CO2 and halides of Si, Ga, Ge and Sn), BEB on Hartree–Fock's levels is off by a mean of 1.54 Å² (20.6%), and it misses the limits that were set beforehand (20% in values, 50% in their differences, and 85% of those with the right sign). Its mean signed error is -9.8%, and its largest is 3.71 Å². Its differences between related molecules are 38% off, and 10 of the 11 that are clearly not zero have the right sign. On those 13, BEB on G₀W₀'s levels is off by 22.7%, and misses the limits too. On 7 more (alcohols, oxides of nitrogen and C2H2), which are too few to judge, the two are off by 12.5% and 20.6%, or 16.1% and 19.5% with a rough value for SiMe4.", "The rates, and the cross sections away from the peak, aren't checked.", "On 240 measured photoelectron bands up to 20 eV, of 50 small closed-shell molecules with no metal (matched in order), G₀W₀ is off by a mean of 0.24 eV (1.6%) and at most 1.0 eV, which passes the limit of 3% that was set beforehand. On 58 measured first bands of closed shells, many with heavy atoms, G₀W₀ is off by a mean of 0.15 eV (1.3%) and at most 0.5 eV, which passes the limit of 3% that was set beforehand. Radicals' aren't checked.", "On 16 measured polarisabilities (of hydrides, halides, three metallocenes and OsO4), ωB97M-V is off by a mean of 0.31 Å³ (3.6%), which passes the limit of 6% that was set beforehand, as do its trends. It had no case like this one, so this counts as unchecked."], "vertical_ionisation_energy_eV": {"ωB97M-V": 8.24, "PBE0-D3(BJ)": 7.95, "r²SCAN-D4": 7.76, "B2GP-PLYP-D3(BJ)": 8.1}, "Hartree–Fock_orbitals_[binding_eV,kinetic_eV,electrons]": [[9.0, 31.4, 4, "moved to the ionisation energy"], [9.7, 26.8, 2], [13.4, 22.3, 2], [13.5, 29.1, 4], [13.8, 25.2, 12], [15.3, 27.5, 2], [15.8, 26.3, 4], [16.6, 24.1, 4], [17.1, 22.4, 2], [20.4, 23.0, 2], [23.5, 43.5, 4], [23.9, 37.7, 2], [26.1, 117.6, 6], [26.3, 48.2, 4], [26.3, 96.7, 4], [28.8, 25.0, 2], [95.4, 89.6, 6], [142.7, 59.7, 2], [305.0, 435.9, 12]], "BEB_cross_section_Å²": {"10 eV": 0.814, "12 eV": 1.97, "15 eV": 4.25, "20 eV": 9.91, "30 eV": 18.0, "50 eV": 24.6, "70 eV": 25.9, "100 eV": 25.0, "200 eV": 19.7, "500 eV": 11.6, "1000 eV": 7.02}, "its_peak": {"eV": 72, "Å²": 25.9}, "BEB_rate_coefficient_for_Maxwellian_electrons_m³_per_s": {"kT = 2 eV": {"value": 1e-15, "with_the_methods'_highest_and_lowest_ionisation_energies": [1e-15, 1.3e-15]}, "kT = 3 eV": {"value": 6.7e-15, "with_the_methods'_highest_and_lowest_ionisation_energies": [6.7e-15, 7.9e-15]}, "kT = 5 eV": {"value": 3.8e-14, "with_the_methods'_highest_and_lowest_ionisation_energies": [3.8e-14, 4.2e-14]}, "kT = 10 eV": {"value": 1.9e-13, "with_the_methods'_highest_and_lowest_ionisation_energies": [1.9e-13, 1.9e-13]}}, "on_G₀W₀'s_levels": {"G₀W₀_levels_[binding_eV,kinetic_eV,electrons,make-up]": [[8.4, 32.6, 4, "76% C 2p"], [9.1, 27.8, 2, "41% P 3p, 27% C 2p"], [12.7, 28.1, 8, "60% C 2p, 28% H 1s"], [12.8, 24.6, 6, "55% C 2p, 29% H 1s"], [13.0, 25.7, 4, "58% C 2p, 38% H 1s"], [14.4, 28.2, 2, "59% C 2p, 39% H 1s"], [14.9, 26.8, 4, "60% C 2p, 36% H 1s"], [15.6, 24.4, 4, "59% C 2p, 30% H 1s"], [15.9, 22.6, 2, "55% C 2p, 29% H 1s"], [18.4, 24.8, 2, "38% C 2p, 26% P 3s"], [20.5, 50.1, 4, "40% C 2s, 34% H 1s"], [20.9, 42.6, 2, "43% C 2s, 35% H 1s"], [22.3, 119.7, 4, "98% In 4d"], [22.5, 103.6, 6, "82% In 4d"], [23.2, 34.6, 4, "52% C 2s, 35% H 1s"], [24.9, 24.5, 2, "40% C 2s, 24% P 3s"], [83.3, 89.9, 6, "100% In 4p", "DFT's"], [126.4, 60.5, 2, "98% In 4s", "DFT's"], [279.1, 435.5, 12, "99% C 1s", "DFT's"]], "BEB_cross_section_Å²": {"10 eV": 0.801, "12 eV": 1.95, "15 eV": 5.06, "20 eV": 11.5, "30 eV": 20.7, "50 eV": 27.6, "70 eV": 28.8, "100 eV": 27.6, "200 eV": 21.6, "500 eV": 12.6, "1000 eV": 7.65}, "its_peak": {"eV": 70, "Å²": 28.8}, "BEB_rate_coefficient_for_Maxwellian_electrons_m³_per_s": {"kT = 2 eV": 1.1e-15, "kT = 3 eV": 7.5e-15, "kT = 5 eV": 4.4e-14, "kT = 10 eV": 2.1e-13}, "agreement": "Its first level, at 8.41 eV, is 1% above ωB97M-V's vertical ionisation energy without its spin–orbit shift. Its peak is 11% above that on Hartree–Fock's levels, and its rate at kT = 3 eV is 12% above theirs."}, "in_ωB97M-V": {"dipole_moment_D": 5.15, "mean_polarisability_Å³": 21.5}, "atoms_in_ωB97X-D3(BJ)_Å": "In 0.000 0.000 0.000; C 1.412 -1.415 -0.857; H 1.211 -2.438 -0.500; H 1.348 -1.433 -1.958; H 2.450 -1.170 -0.579; C -1.995 0.103 -0.860; H -2.535 1.003 -0.523; H -2.597 -0.771 -0.565; H -1.960 0.119 -1.962; C 0.244 0.552 2.089; H 1.306 0.699 2.348; H -0.297 1.482 2.329; H -0.149 -0.235 2.754; C 0.000 3.704 -0.788; P 0.988 2.206 -1.082; C 1.165 2.151 -2.892; C 2.649 2.659 -0.497; H -1.012 3.551 -1.192; H -0.089 3.868 0.296; H 0.449 4.594 -1.256; H 1.825 1.313 -3.161; H 0.179 1.964 -3.343; H 1.579 3.088 -3.294; H 2.619 2.798 0.594; H 3.017 3.581 -0.973; H 3.343 1.834 -0.715", "run_times": ["ωB97X-D3(BJ) relaxations of a neutral species, with its vibrations, and its single points in four functionals and with spin–orbit coupling, and its ions at that structure, its Hartree–Fock orbitals and its dipole in small fields, in PySCF (26 atoms): 1,585 s on 8 vCPUs (AMD EPYC).", "ωB97X-D3(BJ) single points of a neutral and its cation, with the neutral's Hartree–Fock orbitals and G0W0 levels, in PySCF (26 atoms): 183 s on 8 vCPUs (AMD EPYC)."]}